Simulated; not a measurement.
{"formula": "Sr6TaO8", "space_group": "Fm-3m", "property": "electric field gradients and quadrupole couplings", "method": {"name": "r²SCAN", "program": "dft", "known_error": "In our tests on 74 crystals, none a known magnet or with a U, 83 quadrupole couplings lay typically 10% from the measured ones, but small ones can be far off, and in four salts with nearly degenerate d orbitals Fe's Mössbauer splittings were mostly 1.6 to 3 times too large."}, "notes": ["The gradients are for atoms at rest. Vzz is the tensor's principal value of largest size. A coupling is the size of eQVzz/h, for the isotope's tabulated quadrupole moment Q (Stone, IAEA, INDC(NDS)-0833, 2021). A site's number counts its element's sites in the structure's order.", "Spin–orbit coupling is left out, which can move the gradients at and beside Ta. In our tests it moved some heavy elements' by next to nothing, and Bi's in Bi₂Se₃ by over half.", "The gradients are those of the magnetic state, whose order, uneven filling of the orbitals or slight distortion can give a site a gradient or an asymmetry that the structure's symmetry forbids. Where it makes a site's atoms differ, the largest is given. An NQR line leaves out the hyperfine field of that order, which would split it.", "The remaining notes are on the crystal's structure and ground state.", "Without a U, r²SCAN can turn an insulating oxide or halide with moments into a metal.", "r²SCAN can give a metal moments that are too large, or that the real one lacks, and can choose the wrong order."], "caution": "Some of these results are doubtful; see the notes after them.", "structure": {"cell": {"a": 10.187}, "sites": [["Sr", "24d", 0, 0.25, 0.25], ["Ta", "4a", 0, 0, 0], ["O", "8c", 0.25, 0.25, 0.25], ["O", "24e", 0.1972, 0, 0]], "relaxed_in": "r²SCAN", "starting_structure": "a calculated one from the Alexandria database"}, "values": {"sites": {"Sr": {"Vzz_1e21_V_per_m2": 7.86, "asymmetry": 0.38, "isotope": "87Sr", "quadrupole_coupling_size_MHz": 58.0, "highest_NQR_line_MHz": 9.55}, "Ta": {"Vzz_1e21_V_per_m2": 0.0}, "O1": {"Vzz_1e21_V_per_m2": 0.0}, "O2": {"Vzz_1e21_V_per_m2": -0.47, "asymmetry": 0.0, "Vzz_axis": "along ⟨100⟩ (towards a neighbouring Ta)", "isotope": "17O", "quadrupole_coupling_size_MHz": 0.291, "highest_NQR_line_MHz": 0.087}}}, "ground_state": {"method": "r²SCAN", "program": "dft", "energy_above_hull_meV_per_atom": 63, "magnetic_order": "ferromagnetic", "kind_of_order_is_decided_in_this_method": false}, "notes_on_the_results": {"notes": ["By Löwdin's projections, O2's p orbital along the axis of Vzz holds 1.66 electrons, and the two across it 1.66 each on average. These counts move charge from anions to cations, so they compare only between sites with like neighbours, and to about 0.03 electron. In our tests an imbalance of under 0.2 electron followed the gradient poorly.", "At Sr, a coarser mesh of k-points may change the gradient by up to a quarter, or by 0.04 × 10²¹ V/m² where it is small.", "The remaining notes are on the crystal's structure and ground state.", "The ground state's Fermi level lies about 1.1 eV above a gap of about 3.3 eV, with 1 electron between them for every 15 atoms."]}, "run_times": {"this_property": ["r²SCAN single point with electric field gradients (15 atoms, 9×9×9 k-mesh, spin-polarised): 18 s on 16 vCPUs (AMD EPYC).", "r²SCAN single point with electric field gradients (15 atoms, 7×7×7 k-mesh, spin-polarised): 30 s on 4 vCPUs (AMD EPYC).", "r²SCAN single point (15 atoms, 7×7×7 k-mesh, spin-polarised): 33 s on 4 vCPUs (AMD EPYC).", "Together these used 9.0 vCPU-minutes."]}}